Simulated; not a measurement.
{"formula": "K3Zn4F12", "space_group": "Im-3m", "property": "optical response and colour of a metal", "method": {"name": "r²SCAN", "program": "dft", "known_error": "In our tests on 21 metals, its reflectance near 633 nm missed the measured one by 4 percentage points in the median, but by 19 to 28 in copper, TiN and AuAl₂, and in an earlier test by 38 in VN."}, "notes": ["The spectrum is that of independent particles, without local fields or spin–orbit coupling. The free electrons' damping isn't calculated, but taken as 0.1 eV. The transitions between bands are smeared by 0.1 eV, and their lifetimes, which would smooth peaks and dips, are left out.", "A reflectance is a flat surface's at normal incidence, and the colour is that of its mirror reflection in daylight. They and ε are means over polarisations. The film is free-standing and has that mean ε, and the sunlight is AM1.5G. The sphere is far smaller than the wavelength, and a value for a range is a mean over photon energy.", "The lowest plasmon is taken as the first energy at which ε₁ rises through zero with an ε₂ under 2, or under 5 if that zero is sharp. The strongest peak of energy loss can lie far higher."], "caution": "The crystal's structure or ground state is in some doubt; see the notes after the results.", "structure": {"cell": {"a": 7.976}, "sites": [["K", "6b", 0, 0.5, 0.5], ["Zn", "8c", 0.25, 0.25, 0.25], ["F", "24h", 0, 0.2553, 0.2553]], "relaxed_in": "r²SCAN", "starting_structure": "a calculated one from the Alexandria database"}, "values": {"unscreened_plasma_energy_of_free_electrons_eV": 1.94, "lowest_plasmon_eV": 1.41, "interband_onset_eV": null, "width_of_clear_window_above_plasmon_eV": 7.01, "reflectance_percent": {"450 nm": 1, "550 nm": 0, "633 nm": 1, "650 nm": 0}, "permittivity_at_633_nm": {"ε1": 1.2, "ε2": 0.32}, "interband_ε2": {"0.5 eV": 0.89, "0.75 eV": 0.21, "1 eV": 0.08, "1.25 eV": 0.34, "1.5 eV": 0.21, "2 eV": 0.34, "3 eV": 0.0, "5 eV": 0.0}, "colour_CIELAB": {"L*": 6, "a*": 11, "b*": -8, "C*": 14}, "sunlight_absorbed_by_an_opaque_piece_percent": 76, "daylight_through_a_10_nm_film_percent": 97, "absorption_of_a_small_sphere_in_water_um2_per_um3": {"400 to 700 nm": 1.4, "700 to 1350 nm": 8.3}, "mean_interband_ε2_from_800_to_2500_nm": 0.26}, "ground_state": {"method": "r²SCAN", "program": "dft", "energy_above_hull_meV_per_atom": 2, "magnetic_order": "none"}, "notes_on_the_results": {"notes": ["With the transitions between bands, the lowest plasmon lies at 1.41 eV, where the mean ε₁ rises through zero and ε₂, with the free electrons' part, is 0.42.", "Up to 8 eV, the mean ε₂ of the transitions between bands has local peaks of 0.37 at 1.3 eV and 0.41 at 2.1 eV. It is already over 1 at 0.3 eV, the lowest energy that is looked at, so no onset is given. But it falls under 1 higher up. Counting only energies below 5 eV, it stays there longest from 0.49 eV, and that stretch ends at 8.42 eV. It stays under 1 from the plasmon up to 8.42 eV, which is a clear window of 7.01 eV.", "Between 0.5 and 5 eV, a small sphere of it in water absorbs with its most prominent peak at 0.87 eV, where its cross-section for each volume is 129 μm² per μm³ and ε is −3.4 + 0.69i. The sphere's plasmon needs ε₁ near −3.5 and a small ε₂.", "The remaining notes are on the crystal's structure and ground state.", "By the formula's charges, its anions' p bands have holes, which r²SCAN tends to spread too far. A real crystal would probably trap those, on single anions or between two, and so have a gap."]}, "run_times": {"this_property": ["r²SCAN single point with independent-particle optics (19 atoms, 7×7×7 k-mesh, 160 bands, k·p interpolation between the k-points): 49 s on 4 vCPUs (Intel Xeon)."]}}